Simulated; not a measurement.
{"formula": "Cs3PbCo2F9", "space_group": "P-3m1", "property": "effective masses", "method": {"name": "r²SCAN+U without spin–orbit coupling or phonons, as the bare bands' conductivity masses, averaged over each edge's carriers at 300 K", "program": "The DFT code and BoltzTraP2 26.3.1"}, "notes": ["A carrier's mass is the harmonic mean over directions.", "The distance to the next band is the least at one k-point, among the states within 0.1 eV of the edge.", "Spin–orbit coupling on its heavy atoms can change the masses markedly.", "The moments are held in their order, which a real crystal may have lost at 300 K. Another order, even of nearly the same energy, can halve or double a heavy mass.", "Values are capped at 50 mₑ. A heavier mass is only rough, and the interpolation's noise can make it far too light.", "These masses can depend strongly on the U, and with the same U two codes differed by a quarter in one of our tests. Real carriers in such a crystal may hop as small polarons, which are left out.", "The remaining notes are on the crystal's structure and ground state.", "In our tests on five chlorides and bromides, the gap in r²SCAN with a U was up to 1.5 eV too narrow. We have tested no fluoride, whose gap may be several eV too narrow.", "r²SCAN+U can choose the wrong magnetic order, or give one to a crystal that really has none."], "caution": "Some of these results are doubtful; see the notes after them.", "values": {"electron_mass_mₑ": "over 50", "electron_masses_by_direction_mₑ": {"in the ab plane": "over 50", "along c": "over 50"}, "electron_density_of_states_mass_mₑ": 26, "effective_density_of_conduction_states_at_300_K_per_cm3": 3.3e+21, "conduction_bottom_at": "Γ", "distance_to_the_next_conduction_band_of_its_spin_eV": 0.65, "hole_mass_mₑ": 30, "hole_masses_by_direction_mₑ": {"in the ab plane": 24, "along c": "over 50"}, "hole_density_of_states_mass_mₑ": 17, "effective_density_of_valence_states_at_300_K_per_cm3": 1.7e+21, "valence_top_at": "H", "distance_to_the_next_valence_band_of_its_spin_eV": 0.0}, "structure": {"cell": {"a": 6.223, "c": 7.673}, "sites": [["Cs", "1a", 0, 0, 0], ["Cs", "2d", "1/3", "2/3", 0.3269], ["Pb", "1b", 0, 0, 0.5], ["Co", "2d", "1/3", "2/3", 0.851], ["F", "3e", 0.5, 0, 0], ["F", "6i", 0.1808, 0.8192, 0.691]], "relaxed_in": "r²SCAN+U (U = 2.3 eV on Co)", "starting_structure": "a calculated one from the Alexandria database"}, "ground_state": {"method": "r²SCAN+U", "program": "dft", "energy_above_hull_meV_per_atom": 10, "magnetic_order": "antiferromagnetic"}, "notes_on_the_results": {"notes": ["Electrons, whose edge lies at Γ: 130 mₑ in the ab plane and 3100 along c, with a harmonic mean of 190. Their density-of-states mass, with all bands and valleys, is 25.8 mₑ. At the edge's own wavevector, the next band of its spin lies 0.82 eV higher. Among the states within 0.1 eV of the edge, that vertical distance falls to about 0.65 eV.", "Holes, whose edge lies at H: 24.2 mₑ in the ab plane and 58 along c, with a harmonic mean of 30.1. Their density-of-states mass, with all bands and valleys, is 16.5 mₑ. At the edge's own wavevector, the next band of its spin lies 0.09 eV lower. Among the states within 0.1 eV of the edge, that vertical distance falls to zero."], "on_the_method": {"known_error": "We have no test on magnets or on bands as narrow as its electrons' and holes', whose masses depend strongly on the functional and the U, and whose real carriers often hop as small polarons."}}, "run_times": {"this_property": ["r²SCAN+U single point with band energies, 4 runs (15 atoms, 144 k-points, spin-polarised): from 11 s (bands at 38 k-points) to 99 s (bands at 320 k-points) on 16 vCPUs, summing to 3.7 min.", "BoltzTraP2, band interpolation and Boltzmann transport (15 atoms, 8 bands, 57 irreducible k-points): 3 s on 4 vCPUs (AMD EPYC).", "Together these used 60 vCPU-minutes."]}}